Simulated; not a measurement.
{"film": "amorphous In–Ga–Zn oxide (In:Ga:Zn = 1:1:4)", "defect": "one added H", "series": "Added H atoms in amorphous In–Ga–Zn oxide (In:Ga:Zn = 1:1:4), from site to site", "method": "Plane-wave PAW DFT in our DFT code, at the one k-point (¼, ¼, ¼) and at the film's own fixed lattice. r²SCAN found the structures, with the middle of a smooth cutoff at 330 eV in the searches and then at 540 eV. HSE06, DD-PBE0 and HISS are single points at those structures, at 510 eV. DD-PBE0 has 1/ε∞ = 0.272 of exact exchange, by the film's calculated ε∞, and HISS is a double range-separated hybrid. An even number of electrons was relaxed without spin, and then tested for a lower magnetic state in r²SCAN, but in the hybrids only at saddles with a narrow gap. \"HSE06, relaxed\" is no single point, but has each structure converged again in HSE06. At each charge DFT relaxed starting structures about the site, and for a full shell that stayed there a learned potential proposed more. The lowest form at the site was taken, which needn't be the lowest in the cell. Where hops were searched, it then settled, step by step, into any lower minimum that it reaches with its electrons kept, either over less than 0.2 eV or, if that minimum is no hop away, by a way no higher than its lowest hop. Values are for the settled form unless they say otherwise. H was searched throughout one sphere, of radius 3.5 Å about an O, so its forms lie at different places. At +1 it's a hydroxyl. At −1 it was searched as H⁻ on metal, and separately as a hydroxyl beside two electrons that metals trap within 4.2 Å of the H, and a level takes the lower of those in each method unless it says otherwise. That second search mostly began by drawing two metals together as the O between them made way. It had no learned potential, hops or settling, so how fast its form arises is unknown, and charge 0 wasn't started from it. A hop moves an O or H by over 1.5 Å to another site, or changes what an H is bonded to. It keeps any trapped electrons at every minimum and saddle on its way, and in r²SCAN has a barrier back of at least 0.15 eV. Its barrier is r²SCAN's highest saddle over the start, with no zero-point energy or correction for images. Where it has several, those within 0.1 eV of that one were tested too, and some lower ones, as where its prefactor is large. Its rate adds the waiting time over any of them that lengthens the wait by a quarter or more in some method. An untested one may still be the slowest. A rate is along that one way, and counts no time in any minimum but the start. A hop's end may fall further. A single hop may be undone, so these aren't the activation energies of diffusion. Climbing-image nudged elastic bands (NEBs) ran towards the likeliest neighbouring minima. A saddle was sought at each hump, and any that converged was relaxed down both sides, until saddles, or NEBs with no hump, joined the two ends, or a few rounds had run. The lowest hops found are given, with each sort of end in turn. Rates are from harmonic transition-state theory with quantum modes and no thermal expansion, times Skodje and Truhlar's tunnelling factor for a parabolic barrier. A prefactor is one saddle's rate divided by exp(−barrier/kT), so it includes the zero-point energy, which the barrier leaves out. Every method's rate has r²SCAN's prefactor, in which any other mode within 15 cm⁻¹ of zero counts as 15. The modes are the whole cell's, at the lower cutoff. Structures and charges are r²SCAN's. In, Ga and Zn count as bonded to O within 2.65, 2.35 and 2.5 Å, and to H within 2.45, 2.2 and 2.25. A bond to O is broken or made if it passes that by 0.15 Å on both sides. Coordinates are in Å from the O, the vacant site, the H or the middle of two H.", "film's_making": "The film is modelled by 6 cubic, periodic and stoichiometric cells of 156 atoms, with no surface and no hydrogen of their own. A learned potential cooled each from a melt, at 10 K/ps from 1,900 to 700 K, at no pressure. 2 more of this film's cells were dropped for beginning to crystallise. r²SCAN relaxed the cells to zero pressure, though a cube keeps a shear stress of about 1 GPa, and aged them: it put a vacancy (neutral, and +2) or a proton at each O, or a hydride beside each metal atom, relaxed, undid that and relaxed again, and kept any form that was over 0.04 eV lower with no O–O or metal–metal bond. A wider search can still find lower ones. A sputtered or ALD film isn't made so, and its structure may differ.", "known_errors": "At 34 sites r²SCAN's search was repeated with twice the effort and another seed. Of their 50 lowest barriers, 37 stayed within 0.05 eV. The rest moved by a median of 24%, and three several-fold, mostly as the defect began in another form. At the full cutoff and with opposite finite differences, 12 hops' r²SCAN prefactors moved by 0.08 of a decade (root mean square; 20%), but the harmonic approximation itself wasn't tested. Converged again in cells eight times as large, in r²SCAN at the lower cutoff, 61 barriers moved by 0.10 eV (root mean square; 12% of their mean), and most where the defect rearranges the film widely. Nine more had saddles whose filled level lay over r²SCAN's conduction edge or within 0.3 eV of it, and at least four of those ionised. Even with their electrons kept at the defect, the nine fell by 25% on average (17% in HSE06 at those structures), and two by over 75%. At the same structures, 31 r²SCAN barriers differed in VASP by 0.05 eV (root mean square; 6%). Against the RPA at the same structures, 36 barriers of defects with H were on average 12% lower in r²SCAN, and 7 to 8% in HSE06 and DD-PBE0, while HISS's scattered by 12%. For 24 of bare vacancies, the root mean square difference was 5% in HSE06 and DD-PBE0, 10% in r²SCAN and 14% in HISS. ", "lab_check": "We found no measurement of single hops in a film, or of H⁻'s, so only H⁺'s long-range diffusion was tested. For H⁺ in crystalline In₂O₃, HSE06's diffusivity at 450 °C was 6 times the measured one, within our bar of 30 times, but its activation energy was 44% (0.21 eV) too high, which misses our bar of 25%. In amorphous InGaZnO₄, HSE06's diffusivity (a geometric mean of eight cells) was off from four measured ones by a factor of 12 (from the logarithms' root mean square), within the bar of 30, being about 12 times too low at 100 °C and 19 times too high at 400. Its activation energy was 54% (0.44 eV) over the slope through those four, which misses the bar of 25%, and the other methods' were 46 to 68% over. The search was widened after the first comparison, in which HSE06 had a factor of 14 and 61%. The four are from one study, by way of a later paper's figure, of films rich in H whose ratio we took to be 1:1:1, and don't lie on one line: deuterium's slope up to 200 °C is 0.89 eV, and H's from 300 °C is 1.29. In crystalline ZnO, where we set no bar as measured slopes disagree, HSE06's diffusivity at 300 °C was about 85 times two measured ones, which traps may lower. Models of films' anneals and transistors' drift that were built on like calculations have missed their tests against measurements.", "cell": {"atoms": "In12 Ga12 Zn48 O84", "side_Å": 12.49, "film's_density_g/cm³": 5.7}, "site": "cell 1, site 83, an O that was chosen at random, apart from its cell's others", "charges": [{"charge": "+1", "start": {"hydrogen_is": "a hydroxyl", "hydrogen": [{"nearest_O_Å": 1.01, "next_O_Å": 1.62, "between_those_O_Å": 2.62, "nearest_O's_metals": "Ga at 1.88 Å (4 O), Zn at 2.05 Å (5 O), Zn at 2.24 Å (5 O)", "Bader_charge_e": 0.63}]}, "search": "29 relaxations at neighbouring places, 44 NEBs and 55 saddles", "hops": [{"hop": "the proton moves to another O", "saddles_on_the_way": 2, "at_the_highest": "H turns on its O", "H_moves_Å": [3.29], "film's_change": {"furthest_move": "Zn by 1.14 Å", "move_over_0.5_Å": "1 Zn and 3 O", "bonds_broken": "2 Zn–O", "bonds_made": "1 In–O and 2 Zn–O"}, "saddle": {"its_unstable_mode_moves_most": "H", "hydrogen": [{"nearest_O_Å": 0.967, "next_O_Å": 2.12, "between_those_O_Å": 3.01, "nearest_O's_metals": "Ga at 1.85 Å (4 O), Zn at 1.91 Å (4 O)", "Bader_charge_e": 0.56}], "atoms_within_3.5_Å_of_the_moving_H_xyz": "H 0.00 0.00 0.00; O -0.88 -0.13 0.37; Zn 1.64 1.23 -0.31; O 1.54 -0.38 -1.41; Ga -1.07 -1.96 0.20; Zn -1.84 1.48 0.02; O 0.51 2.14 0.87; O 2.42 -0.04 1.44; O 0.20 -2.58 1.38; O -0.66 -2.43 -1.52; Zn 2.61 -1.44 -0.08; Ga 0.62 -1.55 -2.54; In 1.19 1.51 2.64; O 0.70 2.52 -2.00; Zn 1.37 -1.59 2.77; O -2.83 0.99 -1.79", "imaginary_wavenumber_cm⁻¹": 297}, "end": {"hydrogen_is": "a hydroxyl", "hydrogen": [{"nearest_O_Å": 1.011, "next_O_Å": 1.67, "between_those_O_Å": 2.67, "nearest_O's_metals": "Zn at 2.15 Å (5 O), Zn at 2.17 Å (5 O), In at 2.23 Å (5 O)", "Bader_charge_e": 0.61}]}, "end_over_the_start_eV": {"r²SCAN": 0.43, "HSE06": 0.44, "DD-PBE0": 0.43, "HISS": 0.35, "HSE06, relaxed": 0.44}, "barrier_eV": {"r²SCAN": 0.65, "HSE06": 0.65, "DD-PBE0": 0.63, "HISS": 0.52, "HSE06, relaxed": 0.64}, "barrier's_range_across_methods": {"eV": 0.14, "percent_of_their_mean": 22}, "zero-point_change_eV": 0.03, "other_saddles_that_slow_it": [{"over_r²SCAN's_highest_eV": {"r²SCAN": -0.1, "HSE06": -0.07, "DD-PBE0": -0.05, "HISS": 0.03}, "imaginary_wavenumber_cm⁻¹": 877, "zero-point_change_eV": -0.09, "prefactor_THz": {"100 °C": 260.0, "250 °C": 120.0, "400 °C": 80.0}}], "rates": {"100 °C": {"prefactor_THz": 27.0, "log10_of_the_rate_per_second": {"r²SCAN": 4.6, "HSE06": 4.6, "DD-PBE0": 4.9, "HISS": 6.3, "HSE06, relaxed": 4.7}, "range_in_decades": 1.7, "H's_rate_over_D's": 1.1}, "250 °C": {"prefactor_THz": 40.0, "log10_of_the_rate_per_second": {"r²SCAN": 7.3, "HSE06": 7.3, "DD-PBE0": 7.5, "HISS": 8.4, "HSE06, relaxed": 7.4}, "range_in_decades": 1.1, "H's_rate_over_D's": 1.1}, "400 °C": {"prefactor_THz": 50.0, "log10_of_the_rate_per_second": {"r²SCAN": 8.8, "HSE06": 8.8, "DD-PBE0": 8.9, "HISS": 9.5, "HSE06, relaxed": 8.8}, "range_in_decades": 0.7, "H's_rate_over_D's": 1.2}}, "notes": ["Its rates, and H's over D's (in r²SCAN), count the other saddle given too, while the barrier and the prefactor beside them are those of r²SCAN's highest alone. A height over it is from single points at both saddles, as the search left them, with spin tested only at a narrow gap. Relaxed HSE06 takes HSE06's."]}, {"hop": "the proton moves to another O", "saddles_on_the_way": 2, "H_moves_Å": [2.06], "film's_change": {"furthest_move": "Zn by 1.16 Å", "move_over_0.5_Å": "2 Zn, 3 O and 1 In", "bonds_broken": "1 In–O and 2 Zn–O", "bonds_made": "3 In–O and 4 Zn–O"}, "saddle": {"its_unstable_mode_moves_most": "H", "hydrogen": [{"nearest_O_Å": 1.209, "next_O_Å": 1.26, "between_those_O_Å": 2.47, "nearest_O's_metals": "Ga at 1.96 Å (4 O), Zn at 2.05 Å (4 O), In at 2.18 Å (5 O)", "Bader_charge_e": 0.62}], "atoms_within_3.5_Å_of_the_moving_H_xyz": "H 0.00 0.00 0.00; O 0.76 -0.47 -0.81; O -0.93 0.44 0.74; Ga -2.27 -0.83 0.47; Zn -1.74 1.47 -1.07; Ga 1.87 -1.77 0.16; Zn -0.14 -1.25 -2.48; In 2.45 0.89 -1.02; O 0.60 -2.47 1.26; O -2.65 -0.22 -1.22; Zn -0.59 1.24 2.61; O 1.83 2.29 0.49; O 2.89 -0.43 0.92; O 0.77 0.03 3.13; O -0.68 2.99 -1.02; Zn 2.33 0.98 2.18; Zn 0.10 3.33 0.65; Ga 0.34 -1.71 2.94; O -2.18 -2.64 0.27", "imaginary_wavenumber_cm⁻¹": 889}, "end": {"hydrogen_is": "a hydroxyl", "hydrogen": [{"nearest_O_Å": 0.974, "next_O_Å": 2.37, "between_those_O_Å": 3.27, "nearest_O's_metals": "Ga at 2.03 Å (4 O), Zn at 2.20 Å (5 O), In at 2.21 Å (6 O)", "Bader_charge_e": 0.58}]}, "end_over_the_start_eV": {"r²SCAN": 0.51, "HSE06": 0.65, "DD-PBE0": 0.65, "HISS": 0.7, "HSE06, relaxed": 0.62}, "barrier_eV": {"r²SCAN": 0.98, "HSE06": 1.15, "DD-PBE0": 1.18, "HISS": 1.29, "HSE06, relaxed": 1.14}, "barrier's_range_across_methods": {"eV": 0.31, "percent_of_their_mean": 27}, "zero-point_change_eV": -0.13, "other_saddles_that_slow_it": [{"over_r²SCAN's_highest_eV": {"r²SCAN": -0.13, "HSE06": -0.21, "DD-PBE0": -0.24, "HISS": -0.37}, "imaginary_wavenumber_cm⁻¹": 95, "zero-point_change_eV": -0.01, "prefactor_THz": {"100 °C": 79.0, "250 °C": 95.0, "400 °C": 110.0}}], "rates": {"100 °C": {"prefactor_THz": 10000.0, "log10_of_the_rate_per_second": {"r²SCAN": 2.2, "HSE06": 0.4, "DD-PBE0": 0.1, "HISS": -1.4, "HSE06, relaxed": 0.6}, "range_in_decades": 3.6, "H's_rate_over_D's": 1.8}, "250 °C": {"prefactor_THz": 3600.0, "log10_of_the_rate_per_second": {"r²SCAN": 5.6, "HSE06": 4.3, "DD-PBE0": 4.1, "HISS": 3.1, "HSE06, relaxed": 4.5}, "range_in_decades": 2.5, "H's_rate_over_D's": 1.5}, "400 °C": {"prefactor_THz": 2100.0, "log10_of_the_rate_per_second": {"r²SCAN": 7.5, "HSE06": 6.5, "DD-PBE0": 6.4, "HISS": 5.7, "HSE06, relaxed": 6.6}, "range_in_decades": 1.8, "H's_rate_over_D's": 1.3}}, "notes": ["Its prefactor is unusually large, as the modes are much softer at the saddle. The harmonic rate may be too high.", "Its rates, and H's over D's (in r²SCAN), count the other saddle given too, while the barrier and the prefactor beside them are those of r²SCAN's highest alone. A height over it is from single points at both saddles, as the search left them, with spin tested only at a narrow gap. Relaxed HSE06 takes HSE06's."]}, {"hop": "the proton moves to another O", "saddles_on_the_way": 1, "H_moves_Å": [1.91], "film's_change": {"furthest_move": "O by 0.61 Å", "move_over_0.5_Å": "1 O", "bonds_broken": "1 Zn–O"}, "saddle": {"its_unstable_mode_moves_most": "H", "hydrogen": [{"nearest_O_Å": 1.145, "next_O_Å": 1.33, "between_those_O_Å": 2.46, "nearest_O's_metals": "Ga at 1.96 Å (4 O), Zn at 1.99 Å (4 O), In at 2.17 Å (5 O)", "Bader_charge_e": 0.62}], "atoms_within_3.5_Å_of_the_moving_H_xyz": "H 0.00 0.00 0.00; O -0.55 -0.68 -0.74; O 0.50 1.00 0.71; Zn 1.36 1.55 -0.96; Zn 0.96 -0.27 2.19; In -2.46 -0.17 0.17; O -1.56 -0.57 1.98; O 1.65 -1.74 1.20; Zn -0.41 -0.26 -2.68; Zn -0.85 2.04 1.72; O -2.15 1.92 0.28; Ga -1.14 -2.49 -1.17; O 1.17 0.75 -2.74; O 3.12 0.62 -0.95; Zn 3.27 -0.81 0.51; O -2.47 -2.38 0.08", "imaginary_wavenumber_cm⁻¹": 666}, "end": {"hydrogen_is": "a hydroxyl", "hydrogen": [{"nearest_O_Å": 1.003, "next_O_Å": 1.64, "between_those_O_Å": 2.64, "nearest_O's_metals": "Zn at 2.02 Å (4 O), Zn at 2.03 Å (4 O), Zn at 2.08 Å (5 O)", "Bader_charge_e": 0.62}]}, "end_over_the_start_eV": {"r²SCAN": 0.84, "HSE06": 0.85, "DD-PBE0": 0.84, "HISS": 0.78, "HSE06, relaxed": 0.85}, "barrier_eV": {"r²SCAN": 1.07, "HSE06": 1.12, "DD-PBE0": 1.13, "HISS": 1.1, "HSE06, relaxed": 1.12}, "barrier's_range_across_methods": {"eV": 0.05, "percent_of_their_mean": 5}, "zero-point_change_eV": -0.1, "rates": {"100 °C": {"prefactor_THz": 930.0, "log10_of_the_rate_per_second": {"r²SCAN": 0.5, "HSE06": -0.2, "DD-PBE0": -0.2, "HISS": 0.1, "HSE06, relaxed": -0.2}, "range_in_decades": 0.7, "H's_rate_over_D's": 3.2}, "250 °C": {"prefactor_THz": 410.0, "log10_of_the_rate_per_second": {"r²SCAN": 4.3, "HSE06": 3.8, "DD-PBE0": 3.8, "HISS": 4.0, "HSE06, relaxed": 3.8}, "range_in_decades": 0.5, "H's_rate_over_D's": 2.3}, "400 °C": {"prefactor_THz": 270.0, "log10_of_the_rate_per_second": {"r²SCAN": 6.4, "HSE06": 6.0, "DD-PBE0": 6.0, "HISS": 6.2, "HSE06, relaxed": 6.0}, "range_in_decades": 0.4, "H's_rate_over_D's": 1.9}}}], "notes": ["It also shifts to and from a neighbouring place, over less than 0.2 eV and with too low a barrier back to count as a hop."]}, {"charge": "−1", "start": {"hydrogen_is": "H on metal", "hydrogen": [{"nearest_O_Å": 2.457, "its_metals": "Ga at 1.53 Å (3 O)", "Bader_charge_e": -0.39}]}, "search": "40 relaxations at neighbouring places, 27 NEBs and 31 saddles", "ionising": "It can give electrons to the conduction band, as it becomes a hydroxyl. In r²SCAN the lowest such way found has its top 1.09 eV over the start. That is only an upper bound, and has no rate, since the band lies well over its true edge at this k-point.", "hops": [{"hop": "H moves among the metals", "saddles_on_the_way": 1, "H_moves_Å": [1.95], "film's_change": {"furthest_move": "O by 1.74 Å", "move_over_0.5_Å": "2 O, 1 Ga and 2 Zn", "bonds_broken": "1 Zn–O", "bonds_made": "2 Zn–O"}, "saddle": {"its_unstable_mode_moves_most": "H", "hydrogen": [{"nearest_O_Å": 2.507, "its_metals": "Ga at 1.59 Å (3 O), Zn at 2.02 Å (4 O)", "Bader_charge_e": -0.4}], "atoms_within_3.5_Å_of_the_moving_H_xyz": "H 0.00 0.00 0.00; Ga -1.45 -0.49 0.41; Zn -0.60 1.73 -0.84; O 2.22 -0.30 -1.13; O -0.58 2.22 1.03; O -2.51 0.28 -0.87; O -1.34 -2.34 0.36; Zn 0.97 -0.96 -2.45; O 1.61 -2.10 1.21; O 1.08 2.67 -1.07; O -2.51 -0.13 1.89; Ga 2.96 -1.40 0.16; O -0.58 -2.31 -2.38; Zn 0.34 1.80 2.84; O 1.58 0.41 2.99; Ga 1.32 -1.38 2.90", "imaginary_wavenumber_cm⁻¹": 114}, "end": {"hydrogen_is": "H on metal", "hydrogen": [{"nearest_O_Å": 2.63, "its_metals": "Ga at 1.66 Å (3 O), Zn at 1.71 Å (3 O)", "Bader_charge_e": -0.43}]}, "end_over_the_start_eV": {"r²SCAN": 0.36, "HSE06": 0.34, "DD-PBE0": 0.33, "HISS": 0.28, "HSE06, relaxed": 0.34}, "barrier_eV": {"r²SCAN": 0.53, "HSE06": 0.49, "DD-PBE0": 0.48, "HISS": 0.42, "HSE06, relaxed": 0.49}, "barrier's_range_across_methods": {"eV": 0.11, "percent_of_their_mean": 22}, "zero-point_change_eV": 0.01, "rates": {"100 °C": {"prefactor_THz": 2.4, "log10_of_the_rate_per_second": {"r²SCAN": 5.2, "HSE06": 5.8, "DD-PBE0": 5.9, "HISS": 6.7, "HSE06, relaxed": 5.7}, "range_in_decades": 1.4, "H's_rate_over_D's": 1.2}, "250 °C": {"prefactor_THz": 2.5, "log10_of_the_rate_per_second": {"r²SCAN": 7.3, "HSE06": 7.7, "DD-PBE0": 7.8, "HISS": 8.3, "HSE06, relaxed": 7.6}, "range_in_decades": 1.0, "H's_rate_over_D's": 1.1}, "400 °C": {"prefactor_THz": 2.5, "log10_of_the_rate_per_second": {"r²SCAN": 8.4, "HSE06": 8.7, "DD-PBE0": 8.8, "HISS": 9.2, "HSE06, relaxed": 8.7}, "range_in_decades": 0.8, "H's_rate_over_D's": 1.1}}}, {"hop": "H moves among the metals", "saddles_on_the_way": 3, "H_moves_Å": [1.82], "film's_change": {"furthest_move": "O by 1.54 Å", "move_over_0.5_Å": "4 O", "bonds_broken": "1 Ga–O and 5 Zn–O", "bonds_made": "1 Ga–O and 5 Zn–O"}, "saddle": {"its_unstable_mode_moves_most": "H", "hydrogen": [{"nearest_O_Å": 2.362, "its_metals": "Ga at 1.69 Å (4 O), Zn at 2.13 Å (5 O)", "Bader_charge_e": -0.48}], "atoms_within_3.5_Å_of_the_moving_H_xyz": "H 0.00 0.00 0.00; Ga 0.22 -1.21 1.17; Zn -0.48 1.66 1.24; O -1.63 1.48 -0.86; O 0.01 0.21 2.39; O 0.82 -2.30 -0.37; Ga -2.17 -0.33 -1.15; O 0.97 -0.14 -2.56; Ga 1.91 -1.33 -1.50; O -1.55 -1.89 1.48; Zn 2.56 1.41 0.51; O 2.94 -0.16 -0.49; O -2.05 -2.17 -1.38; O 1.48 -2.13 2.31", "imaginary_wavenumber_cm⁻¹": 230}, "end": {"hydrogen_is": "H on metal", "hydrogen": [{"nearest_O_Å": 2.341, "its_metals": "Ga at 1.78 Å (4 O), Zn at 1.89 Å (4 O), Zn at 2.07 Å (5 O)", "Bader_charge_e": -0.49}]}, "end_over_the_start_eV": {"r²SCAN": 0.53, "HSE06": 0.49, "DD-PBE0": 0.49, "HISS": 0.54, "HSE06, relaxed": 0.48}, "barrier_eV": {"r²SCAN": 0.79, "HSE06": 0.81, "DD-PBE0": 0.82, "HISS": 0.94, "HSE06, relaxed": 0.81}, "barrier's_range_across_methods": {"eV": 0.14, "percent_of_their_mean": 17}, "zero-point_change_eV": -0.07, "rates": {"100 °C": {"prefactor_THz": 180.0, "log10_of_the_rate_per_second": {"r²SCAN": 3.5, "HSE06": 3.3, "DD-PBE0": 3.1, "HISS": 1.6, "HSE06, relaxed": 3.3}, "range_in_decades": 2.0, "H's_rate_over_D's": 1.6}, "250 °C": {"prefactor_THz": 120.0, "log10_of_the_rate_per_second": {"r²SCAN": 6.4, "HSE06": 6.3, "DD-PBE0": 6.1, "HISS": 5.0, "HSE06, relaxed": 6.3}, "range_in_decades": 1.4, "H's_rate_over_D's": 1.4}, "400 °C": {"prefactor_THz": 97.0, "log10_of_the_rate_per_second": {"r²SCAN": 8.0, "HSE06": 7.9, "DD-PBE0": 7.8, "HISS": 7.0, "HSE06, relaxed": 7.9}, "range_in_decades": 1.1, "H's_rate_over_D's": 1.3}}}]}], "note_on_the_runs": "A run of rough relaxations has up to four, with the time of all and the steps of the longest.", "run_times": ["rough r²SCAN relaxations of a search, in our DFT code, 19 runs (157 atoms): 113 to 501 s each on 8 vCPUs (AMD EPYC, Intel Xeon).", "rough r²SCAN bands, with their saddles and descents, in our DFT code, 71 runs (157 atoms): 134 to 1,924 s each on 8 vCPUs (AMD EPYC, Intel Xeon).", "r²SCAN saddle search and single point, in our DFT code, 6 runs (157 atoms): 288 to 508 s each on 8 vCPUs (AMD EPYC).", "single points in HSE06, DD-PBE0, HISS, with the search for lower states, in our DFT code, 10 runs (157 atoms): 35 to 74 s each on one H200.", "HSE06 saddle search and single point, in our DFT code, 5 runs (157 atoms): 28 to 43 s each on one H200.", "r²SCAN relaxation and single point, in our DFT code, 5 runs (157 atoms): 196 to 250 s each on 8 vCPUs (AMD EPYC).", "HSE06 relaxation and single point, in our DFT code, 5 runs (157 atoms): 19 to 29 s each on one H200.", "the whole cell's rough r²SCAN force constants, by finite differences, in our DFT code, 7 runs (157 atoms): 147 to 196 s each on one H200.", "the whole cell's rough r²SCAN force constants, by finite differences, in our DFT code, 2 runs (157 atoms): 156 to 211 s each on one H100.", "single points in r²SCAN, HSE06, DD-PBE0, HISS, with the search for lower states, in our DFT code, 4 runs (157 atoms): 38 to 72 s each on one H100."]}